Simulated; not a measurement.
{"formula": "Ag2PdAuCl8", "space_group": "P-1", "property": "relaxed structure and formation energy", "method": {"name": "r²SCAN+rVV10", "program": "dft", "known_error": "On layered crystals in our tests, it missed measured formation enthalpies by 0.08 eV per atom and volumes by 1.9% on average. Its competing phases and elements may have used any of our builds. Put on one zero, their energies agreed within 0.13 meV per atom in nine of ten, but about one magnetic run in fifty ended in another state."}, "notes": ["The values with spin–orbit coupling rest on a further run, with no atom moved and the spins started along c. All the others leave it out.", "The hull is built from a list of measured and predicted phases of these elements, in the same method. Most of those were relaxed by a learned potential and then loosely by DFT, which in a few left the potential's cell as it was.", "In our tests the cohesive energies of 22 transition metals missed by 0.4 eV per atom on average, and a compound carries its elements' errors in proportion.", "The states at the Fermi level are averaged over about 0.1 eV.", "A label such as Cl1 counts that element's sites, in the structure's order.", "Our list of phases has no other structure of this formula, so none was compared.", "Without a U, r²SCAN+rVV10 can turn an insulating oxide or halide with moments into a metal.", "r²SCAN+rVV10 can give a metal moments that are too large, or that the real one lacks, and can choose the wrong order."], "caution": "Some of these results are doubtful; see the notes after them.", "values": {"formation_energy_eV_per_atom": -0.594, "energy_above_hull_meV_per_atom": 33, "cohesive_energy_eV_per_atom": 2.68, "band_gap_eV": 0.0, "states_at_fermi_level_per_eV_per_atom": 0.41, "unenhanced_sommerfeld_coefficient_mJ_per_K2_per_mol_of_atoms": 0.97, "density_g_per_cm3": 4.74, "volume_Å3_per_atom": 23.41, "magnetic_order": "ferromagnetic", "kind_of_order_is_decided_in_this_method": false, "net_moment_μB_per_formula_unit": 0.98, "formation_energy_with_spin_orbit_eV_per_atom": -0.598, "band_gap_with_spin_orbit_eV": 0.0, "states_at_fermi_level_with_spin_orbit_per_eV_per_atom": 0.43, "dimensions_of_bonding": 2, "is_polar": false, "nearest_neighbours_Å": {"Pd–Cl": 2.3, "Au–Cl": 2.31, "Ag–Cl": 2.53}, "neighbours": {"Ag": "6 Cl at 2.53 to 3.02 Å [AgCl₆ octahedron, uneven bonds, angles 70 to 112°]", "Pd": "4 Cl at 2.30 Å [PdCl₄ square]", "Au": "4 Cl at 2.31 Å [AuCl₄ square]", "Cl1": "1 Pd at 2.30 Å and 2 Ag at 2.53 and 2.93 Å", "Cl2": "1 Au at 2.31 Å and 2 Ag at 2.62 and 3.02 Å", "Cl3": "1 Pd at 2.30 Å and 1 Ag at 2.53 Å (Pd–Cl–Ag 100°)", "Cl4": "1 Au at 2.31 Å and 1 Ag at 2.64 Å (Au–Cl–Ag 102°)"}, "shortest_distances_of_other_pairs_Å": {"Ag–Pd": 3.69, "Ag–Au": 3.85, "Ag–Ag": 3.92, "Pd–Pd": 3.92, "Au–Au": 3.92}, "lowest_mixture_of_other_formulas": [{"formula": "AgAuCl4", "space_group": "C2/c", "share_of_atoms": 0.5, "formation_energy_eV_per_atom": -0.574, "structure_is_from": "the Materials Project"}, {"formula": "Ag2PdCl6", "space_group": "Pnnm", "share_of_atoms": 0.375, "formation_energy_eV_per_atom": -0.67, "structure_is_from": "OQMD"}, {"formula": "PdCl2", "space_group": "P2_1/c", "share_of_atoms": 0.125, "formation_energy_eV_per_atom": -0.712, "structure_is_from": "the Materials Project"}], "energy_above_that_mixture_meV_per_atom": 33}, "structure": {"cell": {"a": 3.921, "b": 7.149, "c": 10.172, "alpha": 98.21, "beta": 90.3, "gamma": 95.27}, "sites": [["Ag", "2i", 0.4923, 0.751, 0.2379], ["Pd", "1a", 0, 0, 0], ["Au", "1g", 0, 0.5, 0.5], ["Cl", "2i", 0.1067, 0.0134, 0.2238], ["Cl", "2i", 0.1258, 0.5202, 0.7244], ["Cl", "2i", 0.3233, 0.285, 1.0019], ["Cl", "2i", 0.3426, 0.7785, 0.4927]], "relaxed_in": "r²SCAN+rVV10", "before_relaxation": {"source": "a calculated one from the Alexandria database", "space_group": "P-1", "cell": {"a": 4.737, "b": 6.865, "c": 10.04, "alpha": 101.04, "beta": 90.27, "gamma": 94.58}, "sites": [["Ag", "2i", 0.4964, 0.7561, 0.2406], ["Pd", "1a", 0, 0, 0], ["Au", "1g", 0, 0.5, 0.5], ["Cl", "2i", 0.1264, 0.0023, 0.2227], ["Cl", "2i", 0.1393, 0.5015, 0.724], ["Cl", "2i", 0.3282, 0.2682, 0.9988], ["Cl", "2i", 0.3403, 0.7629, 0.4918]]}}, "notes_on_the_results": {"notes": ["DFT reaches this structure both by itself and after a learned potential has taken the relaxation's first steps. No distortion of lower symmetry was looked for, except any that an order of spins or orbitals brings, so the crystal may be unstable against one.", "The crystal's relaxation moved far from the starting structure.", "Through its 6 Cl, Ag shares edges with 2 Ag, 1 Pd and 1 Au, and corners with 1 Pd and 1 Au. Through its 4 Cl, Pd shares edges with 2 Ag, and corners with 2 Ag. Through its 4 Cl, Au shares edges with 2 Ag, and corners with 2 Ag.", "The strongest bonds, judged by their lengths, form layers, and the shortest contact between those is Cl–Cl at 3.26 Å.", "The formation energy is relative to fcc Ag, fcc Pd (ferromagnetic in r²SCAN+rVV10, unlike the real metal; the moments lower that metal by about 10 meV per Pd atom), fcc Au and Cl₂ molecules.", "The magnetic order is undecided, since the lowest states are too close to rank with confidence."]}, "run_times": {"relaxation_and_ground_state": ["The learned potential PET-MAD, first guess at the structure, which DFT may not use (12 atoms): 14 s on 4 vCPUs (AMD EPYC).", "r²SCAN+rVV10 single point, 23 runs: from 6 s (12 atoms, 80 k-points, light settings) to 39 s (24 atoms, 48 k-points, spin-polarised, light settings) on 16 vCPUs, summing to 7.0 min.", "r²SCAN+rVV10 relaxation, 8 runs (spin-polarised): from 7 s (12 atoms, 56 k-points, 2 steps) to 3.5 min (24 atoms, 192 k-points, 2 steps) on 16 vCPUs, summing to 12 min.", "r²SCAN+rVV10 single point with band energies, 2 runs (12 atoms, 384 k-points, spin-polarised): 33 s (bands at 14 k-points) and 1.7 min (bands at 434 k-points) on 16 vCPUs.", "r²SCAN+rVV10 single point with density of states (12 atoms, 96 k-points, 768-point k-mesh for the density of states, spin-polarised): 26 s on 16 vCPUs (Intel Xeon).", "r²SCAN+rVV10+SOC single point with density of states (12 atoms, 96 k-points, 768-point k-mesh for the density of states): 5.0 min on 16 vCPUs (Intel Xeon).", "Together these used 7.2 vCPU-hours."]}}